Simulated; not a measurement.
{"formula": "Mg6AuGa5", "space_group": "Cmmm", "property": "relaxed structure and formation energy", "method": {"name": "r²SCAN", "program": "dft", "known_error": "On alloys and other crystals with few anions or none in our tests, it missed measured formation enthalpies by 0.05 eV per atom and volumes by 1.5% on average. Its competing phases and elements may have used any of our builds. Put on one zero, their energies agreed within 0.13 meV per atom in nine of ten, but about one magnetic run in fifty ended in another state."}, "notes": ["A learned potential took the relaxation's first steps, and DFT finished it. No distortion of lower symmetry was looked for, except any that an order of spins or orbitals brings, so the crystal may be unstable against one.", "The values with spin–orbit coupling rest on a further run, with no atom moved. All the others leave it out.", "The hull is built from a list of measured and predicted phases of these elements, in the same method. Most of those were relaxed by a learned potential and then loosely by DFT, which in a few left the potential's cell as it was.", "In our tests the cohesive energies of 22 transition metals missed by 0.4 eV per atom on average, and a compound carries its elements' errors in proportion.", "The states at the Fermi level are averaged over about 0.1 eV.", "A label such as Mg1 counts that element's sites, in the structure's order.", "The formation energy is relative to hcp Mg, fcc Au and α-Ga.", "Our list of phases has no other structure of this formula, so none was compared."], "values": {"formation_energy_eV_per_atom": -0.203, "energy_above_hull_meV_per_atom": 49, "cohesive_energy_eV_per_atom": 2.53, "band_gap_eV": 0.0, "states_at_fermi_level_per_eV_per_atom": 0.3, "unenhanced_sommerfeld_coefficient_mJ_per_K2_per_mol_of_atoms": 0.7, "density_g_per_cm3": 5.21, "volume_Å3_per_atom": 18.36, "magnetic_order": "none", "formation_energy_with_spin_orbit_eV_per_atom": -0.205, "band_gap_with_spin_orbit_eV": 0.0, "states_at_fermi_level_with_spin_orbit_per_eV_per_atom": 0.3, "dimensions_of_bonding": 3, "is_polar": false, "nearest_neighbours_Å": {"Mg–Au": 2.84, "Mg–Ga": 2.85}, "neighbours": {"Mg1": "2 Au at 2.85 Å, 6 Ga (2 at 2.89, 2 at 2.91 and 2 at 2.93 Å) and 5 Mg (4 at 3.25 and 1 at 3.30 Å)", "Mg2": "1 Au at 2.84 Å, 7 Ga at 2.85 to 2.91 Å and 6 Mg at 3.25 to 3.43 Å", "Au": "8 Mg (4 at 2.84 and 4 at 2.85 Å) and 6 Ga (4 at 3.32 and 2 at 3.41 Å)", "Ga1": "8 Mg (4 at 2.85 and 4 at 2.91 Å) and 4 Ga at 3.29 Å", "Ga2": "8 Mg (2 at 2.87, 4 at 2.88 and 2 at 2.89 Å), 2 Ga at 3.21 Å and 2 Au at 3.32 Å", "Ga3": "8 Mg (4 at 2.89, 2 at 2.91 and 2 at 2.93 Å) and 4 Ga (2 at 3.26 and 2 at 3.29 Å)"}, "lowest_mixture_of_other_formulas": [{"formula": "MgGa", "space_group": "Cmcm", "share_of_atoms": 0.611, "formation_energy_eV_per_atom": -0.173, "structure_is_by_analogy": true}, {"formula": "Mg5Au3", "space_group": "I4/mcm", "share_of_atoms": 0.222, "formation_energy_eV_per_atom": -0.542, "structure_is_from": "Alexandria"}, {"formula": "MgGa2", "space_group": "P6_3/mmc", "share_of_atoms": 0.167, "formation_energy_eV_per_atom": -0.149, "structure_is_from": "the Materials Project"}], "energy_above_that_mixture_meV_per_atom": 49}, "structure": {"cell": {"a": 4.642, "b": 13.918, "c": 6.82}, "sites": [["Mg", "4k", 0, 0, 0.2418], ["Mg", "8n", 0, 0.3365, 0.2484], ["Au", "2b", 0.5, 0, 0], ["Ga", "2c", 0.5, 0, 0.5], ["Ga", "4i", 0, 0.1703, 0], ["Ga", "4j", 0, 0.1679, 0.5]], "relaxed_in": "r²SCAN", "before_relaxation": {"source": "a calculated one from the Alexandria database", "space_group": "Cmmm", "cell": {"a": 4.765, "b": 14.575, "c": 6.593}, "sites": [["Mg", "4k", 0, 0, 0.244], ["Mg", "8n", 0, 0.3393, 0.2494], ["Au", "2b", 0.5, 0, 0], ["Ga", "2c", 0.5, 0, 0.5], ["Ga", "4i", 0, 0.1748, 0], ["Ga", "4j", 0, 0.1724, 0.5]]}}, "notes_on_the_results": {"notes": ["No moments survive from a start with parallel spins."]}, "run_times": {"relaxation_and_ground_state": ["The learned potential PET-MAD, first guess at the structure, which DFT may not use (12 atoms): 15 s on 4 vCPUs (AMD EPYC).", "r²SCAN single point, 3 runs (12 atoms): from 12 s (144 k-points, light settings) to 20 s (144 k-points, spin-polarised, light settings) on 4 vCPUs (AMD EPYC), summing to 48 s.", "r²SCAN single point (12 atoms, 432 k-points): 14 s on 16 vCPUs (AMD EPYC).", "r²SCAN relaxation, 2 runs (12 atoms): 17 s (162 k-points, 12 steps) and 26 s (432 k-points, 7 steps) on 16 vCPUs (AMD EPYC).", "r²SCAN single point with band energies (12 atoms, 192 k-points, bands at 190 k-points): 11 s on 16 vCPUs (AMD EPYC).", "r²SCAN single point with density of states (12 atoms, 135 k-points, 1,080-point k-mesh for the density of states): 11 s on 16 vCPUs (AMD EPYC).", "r²SCAN+SOC single point with density of states (12 atoms, 135 k-points, 1,080-point k-mesh for the density of states): 31 s on 16 vCPUs (AMD EPYC).", "Together these used 34 vCPU-minutes."]}}